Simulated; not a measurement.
{"material": "amorphous Y₀.₇Hf₀.₃O₁.₆₅ on InGaAs₂", "family": "amorphous insulators on silicon, germanium and other cubic channels", "design": {"channel": "InGaAs2", "host": "Y", "guest": "Hf", "share": 0.3, "nitrogen": 0}, "what": "one periodic stack of amorphous Y₀.₇Hf₀.₃O₁.₆₅ and InGaAs₂(001), with two interfaces", "formula": "Ga24Hf15In24Y36As40O96", "method": "A stack is periodic, with two abrupt interfaces on InGaAs₂(001), and has no native oxide, interlayer, hydrogen or fixed charge. Both of the channel's faces end in Ga and In. The insulator has just enough extra anions to take the electrons of the faces' cut bonds. The channel is an unstrained, ordered cell of eight atoms, and not a random alloy. The insulator was melted and quenched between the faces by the learned potential PET-MAD, with every mass set to 25 u, under restraints that keep the channel whole, its back bonds free of anions, the anions apart and the film unpolarised. Then r²SCAN relaxed it for up to about eight steps at one k-point, with the channel's inner planes held, and lined up the two sides by the potentials at their atoms. The insulator's edges are medians over 6 cells of the glass alone, which PET-MAD quenched and r²SCAN relaxed. They are from PBE0 with 1/ε∞ of exact exchange, in one snapshot of PET-MAD's zero-point and 300 K vibrations. The channel's edges are HSE06's at r²SCAN's lattice, with the valence edge raised as spin–orbit coupling raises r²SCAN's. The code is our DFT code, but for the channel's lattice and spin–orbit shift and the glass's ε∞, which are VASP's.", "check_against_measurements": {"summary": "This method failed its check, against internal photoemission from one group on 12 channels and photoemission from seven groups on silicon. Between channels, a change in the insulator's conduction edge over the channel's valence edge was 0.68 eV off (root mean square), where 0.5 was allowed and predicting no change gives 0.70. A change of insulator was 0.69 eV off for electrons, against 0.64, and 0.87 for holes, against 0.92. Without silica, both were about twice as far off as predicting no change. Against internal photoemission, the conduction edges of insulators other than silica lay 0.5 eV too low on silicon, on average, and 0.5 eV too high on germanium. Barriers for holes were 0.7 eV too high on average, and Al₂O₃'s and HfO₂'s on silicon 0.9 to 2.3 eV too high. Nine of the alloy channels weren't compared, SiGe among them. The channel's gap, which the barrier for electrons subtracts, is unchecked, as are the density, the permittivity and the bonds.", "properties": {}}, "caveats": ["The potential feels no long-range field, and it sets where the ions near the interface end up, and so the interface's dipole. Melting eight pairs again in r²SCAN moved their mean barriers by up to 0.7 eV, and the standard errors leave that out.", "A stack has a gap if r²SCAN gives it over 0.3 eV at its one k-point. The others are averaged in, and the mean is unsound if they are the majority.", "By our own rule, a cell is partly crystallised if its cations' strongest Bragg peak is over half a perfect crystal's. Glassy ones have 0.15 to 0.4 of it, and some lie between.", "The hybrid's gaps of these glasses can miss those of real films by about 2 eV either way. Silica's is 9.9 eV against a measured 8.9 (Afanas'ev and Stesmans, 2000)."], "this_stack": {"electron_barrier_ev": 3.027, "hole_barrier_ev": 2.346, "r2scan_gap_at_one_k_point_ev": 1.567}, "mean_of_all_stacks": {"electron_barrier_ev": 2.789, "hole_barrier_ev": 2.582, "percent_with_a_gap": 100.0}, "partly_crystallised": false, "strongest_bragg_peak_of_the_cations": 0.202, "mean_atom_of_the_channel_faces": {"bonds_to_insulator_anions": 2.125, "bonds_to_insulator_cations": 0.125, "bonds_along_the_face": 0.0, "share_with_under_four_bonds": 0.0}, "largest_force_left_ev_angstrom": 0.096, "quench_ps": 13.8, "structure_from_learned_potential": {"lattice_angstrom": [[11.782, 0.0, 0.0], [0.0, 11.782, 0.0], [0.0, 0.0, 31.676]], "sites_fractional": [["Ga", 0.0043, 0.0016, 0.4666], ["In", 0.2064, 0.2358, 0.472], ["Ga", 0.0032, 0.5146, 0.4536], ["In", 0.2046, 0.7304, 0.4806], ["Ga", 0.4786, 0.0201, 0.4709], ["In", 0.8368, 0.279, 0.4822], ["Ga", 0.5014, 0.5031, 0.4551], ["In", 0.7807, 0.7948, 0.458], ["As", 0.113, 0.3729, 0.4152], ["As", 0.3691, 0.1384, 0.4225], ["As", 0.1178, 0.8683, 0.4222], ["As", 0.3805, 0.6458, 0.4214], ["As", 0.631, 0.3633, 0.421], ["As", 0.8924, 0.1356, 0.4221], ["As", 0.6056, 0.8902, 0.4223], ["As", 0.8841, 0.6411, 0.4137], ["Ga", 0.0004, 0.2507, 0.37], ["In", 0.2513, 0.9994, 0.3741], ["Ga", 0.0072, 0.7572, 0.3697], ["In", 0.2595, 0.5068, 0.3732], ["Ga", 0.5023, 0.2547, 0.3734], ["In", 0.7493, 0.0065, 0.3742], ["Ga", 0.5013, 0.7536, 0.3725], ["In", 0.7473, 0.4982, 0.372], ["As", 0.1151, 0.125, 0.3254], ["As", 0.385, 0.375, 0.3254], ["As", 0.1151, 0.625, 0.3254], ["As", 0.385, 0.875, 0.3254], ["As", 0.6151, 0.125, 0.3254], ["As", 0.885, 0.375, 0.3254], ["As", 0.6151, 0.625, 0.3254], ["As", 0.885, 0.875, 0.3254], ["Ga", 0.0, 0.0, 0.2789], ["In", 0.25, 0.25, 0.2789], ["Ga", 0.0, 0.5, 0.2789], ["In", 0.25, 0.75, 0.2789], ["Ga", 0.5, 0.0, 0.2789], ["In", 0.75, 0.25, 0.2789], ["Ga", 0.5, 0.5, 0.2789], ["In", 0.75, 0.75, 0.2789], ["As", 0.1151, 0.375, 0.2325], ["As", 0.385, 0.125, 0.2325], ["As", 0.1151, 0.875, 0.2325], ["As", 0.385, 0.625, 0.2325], ["As", 0.6151, 0.375, 0.2325], ["As", 0.885, 0.125, 0.2325], ["As", 0.6151, 0.875, 0.2325], ["As", 0.885, 0.625, 0.2325], ["Ga", 0.0, 0.25, 0.186], ["In", 0.25, 0.0, 0.186], ["Ga", 0.0, 0.75, 0.186], ["In", 0.25, 0.5, 0.186], ["Ga", 0.5, 0.25, 0.186], ["In", 0.75, 0.0, 0.186], ["Ga", 0.5, 0.75, 0.186], ["In", 0.75, 0.5, 0.186], ["As", 0.1151, 0.125, 0.1395], ["As", 0.385, 0.375, 0.1395], ["As", 0.1151, 0.625, 0.1395], ["As", 0.385, 0.875, 0.1395], ["As", 0.6151, 0.125, 0.1395], ["As", 0.885, 0.375, 0.1395], ["As", 0.6151, 0.625, 0.1395], ["As", 0.885, 0.875, 0.1395], ["Ga", 0.9958, 0.0029, 0.0952], ["In", 0.2438, 0.2594, 0.0915], ["Ga", 0.9947, 0.505, 0.0927], ["In", 0.2547, 0.7456, 0.0949], ["Ga", 0.4984, 0.0044, 0.0944], ["In", 0.7427, 0.2603, 0.0904], ["Ga", 0.5011, 0.5015, 0.0905], ["In", 0.7502, 0.7485, 0.0908], ["As", 0.1119, 0.3918, 0.044], ["As", 0.3897, 0.1355, 0.0476], ["As", 0.1121, 0.8718, 0.0526], ["As", 0.3843, 0.6281, 0.0445], ["As", 0.6044, 0.379, 0.0368], ["As", 0.8919, 0.1318, 0.0483], ["As", 0.6134, 0.8859, 0.0462], ["As", 0.876, 0.6164, 0.0419], ["Ga", 0.9931, 0.263, 0.9996], ["In", 0.2643, 0.9846, 0.0139], ["Ga", 0.0138, 0.7434, 0.0048], ["In", 0.2187, 0.5448, 0.9958], ["Ga", 0.4898, 0.2364, 0.9885], ["In", 0.7202, 0.0474, 0.0067], ["Ga", 0.484, 0.7746, 0.0015], ["In", 0.7733, 0.4588, 0.9878], ["O", 0.9707, 0.1951, 0.6215], ["Y", 0.6142, 0.114, 0.5714], ["Hf", 0.3643, 0.0632, 0.8223], ["O", 0.6664, 0.8201, 0.6523], ["Hf", 0.7039, 0.8996, 0.7126], ["O", 0.0876, 0.6587, 0.7261], ["O", 0.3993, 0.6796, 0.7813], ["O", 0.9233, 0.6246, 0.5535], ["Y", 0.8408, 0.8344, 0.827], ["O", 0.8564, 0.2775, 0.8729], ["O", 0.4805, 0.9353, 0.897], ["O", 0.7084, 0.7385, 0.5173], ["O", 0.5958, 0.4819, 0.8175], ["O", 0.5408, 0.6985, 0.8653], ["Y", 0.9258, 0.6724, 0.9154], ["Y", 0.7535, 0.5599, 0.5352], ["O", 0.5829, 0.0097, 0.6955], ["O", 0.8841, 0.4096, 0.5953], ["Y", 0.1148, 0.2129, 0.6781], ["O", 0.7469, 0.6322, 0.7105], ["O", 0.802, 0.0661, 0.5798], ["O", 0.0409, 0.5324, 0.8837], ["Y", 0.5407, 0.3089, 0.509], ["O", 0.0217, 0.0634, 0.8963], ["O", 0.2044, 0.3248, 0.7237], ["O", 0.3901, 0.3659, 0.646], ["O", 0.804, 0.0401, 0.9499], ["O", 0.8012, 0.0525, 0.691], ["Hf", 0.912, 0.9422, 0.9178], ["O", 0.1075, 0.0155, 0.5985], ["Hf", 0.1171, 0.4923, 0.7233], ["O", 0.1289, 0.5554, 0.5906], ["O", 0.5955, 0.4308, 0.9081], ["O", 0.2462, 0.7829, 0.8938], ["O", 0.0594, 0.028, 0.6898], ["O", 0.555, 0.7298, 0.9514], ["Y", 0.9823, 0.3679, 0.9097], ["Y", 0.7913, 0.8924, 0.5524], ["Y", 0.9282, 0.006, 0.6382], ["Y", 0.888, 0.404, 0.6675], ["O", 0.8092, 0.1631, 0.7923], ["O", 0.7618, 0.9513, 0.7712], ["Y", 0.9057, 0.3241, 0.7663], ["O", 0.1986, 0.2899, 0.6174], ["Y", 0.2053, 0.9315, 0.6526], ["O", 0.0843, 0.6401, 0.9686], ["O", 0.9529, 0.2575, 0.5345], ["Y", 0.414, 0.0593, 0.7184], ["O", 0.8761, 0.847, 0.7001], ["O", 0.2954, 0.1441, 0.5623], ["O", 0.0895, 0.266, 0.9535], ["O", 0.953, 0.8317, 0.9627], ["O", 0.2956, 0.1265, 0.7721], ["Hf", 0.2295, 0.4554, 0.6331], ["O", 0.8919, 0.632, 0.6487], ["Y", 0.2792, 0.7133, 0.5861], ["Y", 0.6683, 0.1892, 0.6889], ["O", 0.4056, 0.2624, 0.9411], ["O", 0.3433, 0.6689, 0.5186], ["O", 0.3426, 0.4, 0.7862], ["O", 0.1694, 0.3409, 0.526], ["O", 0.7414, 0.3537, 0.7167], ["O", 0.8116, 0.0411, 0.865], ["Y", 0.4837, 0.5751, 0.9176], ["Y", 0.2143, 0.6025, 0.883], ["O", 0.3249, 0.2164, 0.853], ["O", 0.8834, 0.9183, 0.4913], ["Y", 0.2832, 0.49, 0.5208], ["Hf", 0.3683, 0.2058, 0.6142], ["O", 0.2349, 0.0284, 0.9524], ["O", 0.3667, 0.8615, 0.9803], ["O", 0.8248, 0.4596, 0.8025], ["O", 0.4965, 0.2225, 0.7138], ["Y", 0.3901, 0.3716, 0.7181], ["O", 0.5523, 0.1231, 0.5046], ["O", 0.1194, 0.5657, 0.4901], ["O", 0.116, 0.0818, 0.4993], ["O", 0.2526, 0.009, 0.8707], ["O", 0.2923, 0.114, 0.6658], ["O", 0.8364, 0.6451, 0.8551], ["O", 0.7785, 0.8242, 0.9067], ["Y", 0.5117, 0.4782, 0.6082], ["Y", 0.1491, 0.8599, 0.8358], ["Y", 0.7381, 0.1843, 0.9146], ["O", 0.622, 0.1662, 0.9718], ["Y", 0.9856, 0.5831, 0.8129], ["O", 0.3223, 0.898, 0.5989], ["O", 0.4919, 0.2967, 0.5745], ["Y", 0.4711, 0.3089, 0.8803], ["O", 0.0777, 0.4333, 0.7834], ["Y", 0.5128, 0.7756, 0.5283], ["O", 0.8878, 0.4542, 0.4909], ["Y", 0.4978, 0.896, 0.6282], ["O", 0.4728, 0.7312, 0.5905], ["O", 0.085, 0.2604, 0.8613], ["O", 0.4929, 0.0887, 0.6204], ["O", 0.3935, 0.3973, 0.4801], ["O", 0.7078, 0.2485, 0.626], ["Hf", 0.6828, 0.0642, 0.8189], ["O", 0.2748, 0.5325, 0.689], ["O", 0.3994, 0.9166, 0.5031], ["O", 0.0766, 0.4314, 0.6644], ["O", 0.1355, 0.7638, 0.6318], ["O", 0.3137, 0.5573, 0.9424], ["Y", 0.4349, 0.6867, 0.7124], ["O", 0.8976, 0.7198, 0.7772], ["Y", 0.9321, 0.0424, 0.7452], ["O", 0.5808, 0.5109, 0.5085], ["O", 0.8647, 0.3102, 0.9679], ["O", 0.6535, 0.8922, 0.8394], ["Hf", 0.9571, 0.1373, 0.8421], ["O", 0.3772, 0.5033, 0.8643], ["Y", 0.1944, 0.1658, 0.9082], ["O", 0.6836, 0.5588, 0.5979], ["O", 0.9357, 0.5, 0.7246], ["Hf", 0.9953, 0.6973, 0.6046], ["O", 0.3417, 0.5201, 0.5875], ["Hf", 0.4378, 0.5278, 0.8039], ["O", 0.5439, 0.5979, 0.6627], ["O", 0.8299, 0.5118, 0.9284], ["Y", 0.4993, 0.8265, 0.8027], ["O", 0.9885, 0.9725, 0.809], ["O", 0.142, 0.6798, 0.8258], ["Hf", 0.6099, 0.823, 0.8981], ["Y", 0.2445, 0.9678, 0.5432], ["O", 0.0293, 0.1858, 0.7851], ["O", 0.502, 0.5114, 0.7405], ["Y", 0.195, 0.2834, 0.7978], ["O", 0.5193, 0.036, 0.7942], ["Hf", 0.8388, 0.2466, 0.5845], ["O", 0.1624, 0.8002, 0.539], ["O", 0.5754, 0.7987, 0.7403], ["Y", 0.0125, 0.455, 0.5477], ["Y", 0.1057, 0.1846, 0.568], ["Hf", 0.6995, 0.6576, 0.6506], ["O", 0.6086, 0.1789, 0.862], ["O", 0.9859, 0.8253, 0.8752], ["Y", 0.6885, 0.4983, 0.7533], ["O", 0.7202, 0.2789, 0.5337], ["O", 0.6065, 0.9242, 0.5642], ["O", 0.9062, 0.842, 0.6008], ["O", 0.3734, 0.865, 0.6851], ["Y", 0.739, 0.4861, 0.8629], ["Hf", 0.3242, 0.9117, 0.919], ["O", 0.9501, 0.2562, 0.7054], ["O", 0.3284, 0.9028, 0.8053], ["Hf", 0.9222, 0.6882, 0.7161]]}, "structure_after_r2scan": {"lattice_angstrom": [[11.782, 0.0, 0.0], [0.0, 11.782, 0.0], [0.0, 0.0, 31.676]], "sites_fractional": [["Ga", 0.003, 0.9895, 0.4657], ["In", 0.2047, 0.2229, 0.4705], ["Ga", 0.0025, 0.5061, 0.4532], ["In", 0.2109, 0.7165, 0.4787], ["Ga", 0.4773, 0.0025, 0.4691], ["In", 0.8335, 0.2707, 0.4793], ["Ga", 0.4997, 0.4912, 0.4554], ["In", 0.7784, 0.784, 0.457], ["As", 0.113, 0.3649, 0.4148], ["As", 0.3691, 0.13, 0.4222], ["As", 0.1183, 0.8588, 0.4217], ["As", 0.382, 0.6371, 0.4208], ["As", 0.6314, 0.356, 0.4201], ["As", 0.8941, 0.1273, 0.4208], ["As", 0.6063, 0.8824, 0.4206], ["As", 0.885, 0.6343, 0.4131], ["Ga", 0.9982, 0.2473, 0.3696], ["In", 0.2472, 0.995, 0.3741], ["Ga", 0.0052, 0.7545, 0.3694], ["In", 0.256, 0.5023, 0.3733], ["Ga", 0.4996, 0.2505, 0.3734], ["In", 0.7483, 0.0041, 0.3741], ["Ga", 0.4993, 0.75, 0.372], ["In", 0.745, 0.4953, 0.372], ["As", 0.1151, 0.125, 0.3254], ["As", 0.385, 0.375, 0.3254], ["As", 0.1151, 0.625, 0.3254], ["As", 0.385, 0.875, 0.3254], ["As", 0.6151, 0.125, 0.3254], ["As", 0.885, 0.375, 0.3254], ["As", 0.6151, 0.625, 0.3254], ["As", 0.885, 0.875, 0.3254], ["Ga", 0.0, 0.0, 0.2789], ["In", 0.25, 0.25, 0.2789], ["Ga", 0.0, 0.5, 0.2789], ["In", 0.25, 0.75, 0.2789], ["Ga", 0.5, 0.0, 0.2789], ["In", 0.75, 0.25, 0.2789], ["Ga", 0.5, 0.5, 0.2789], ["In", 0.75, 0.75, 0.2789], ["As", 0.1151, 0.375, 0.2325], ["As", 0.385, 0.125, 0.2325], ["As", 0.1151, 0.875, 0.2325], ["As", 0.385, 0.625, 0.2325], ["As", 0.6151, 0.375, 0.2325], ["As", 0.885, 0.125, 0.2325], ["As", 0.6151, 0.875, 0.2325], ["As", 0.885, 0.625, 0.2325], ["Ga", 0.0, 0.25, 0.186], ["In", 0.25, 0.0, 0.186], ["Ga", 0.0, 0.75, 0.186], ["In", 0.25, 0.5, 0.186], ["Ga", 0.5, 0.25, 0.186], ["In", 0.75, 0.0, 0.186], ["Ga", 0.5, 0.75, 0.186], ["In", 0.75, 0.5, 0.186], ["As", 0.1151, 0.125, 0.1395], ["As", 0.385, 0.375, 0.1395], ["As", 0.1151, 0.625, 0.1395], ["As", 0.385, 0.875, 0.1395], ["As", 0.6151, 0.125, 0.1395], ["As", 0.885, 0.375, 0.1395], ["As", 0.6151, 0.625, 0.1395], ["As", 0.885, 0.875, 0.1395], ["Ga", 0.9967, 0.0009, 0.0947], ["In", 0.2505, 0.2523, 0.0924], ["Ga", 0.998, 0.5007, 0.093], ["In", 0.2536, 0.7463, 0.0946], ["Ga", 0.5023, 0.9993, 0.0932], ["In", 0.7436, 0.2579, 0.0903], ["Ga", 0.5035, 0.4959, 0.0904], ["In", 0.7514, 0.7474, 0.0912], ["As", 0.1204, 0.3843, 0.0466], ["As", 0.3899, 0.1269, 0.0466], ["As", 0.1089, 0.8678, 0.0512], ["As", 0.3838, 0.6222, 0.0463], ["As", 0.6021, 0.3705, 0.0371], ["As", 0.8929, 0.1305, 0.0483], ["As", 0.615, 0.8776, 0.0444], ["As", 0.8786, 0.6134, 0.0447], ["Ga", 0.0029, 0.2618, 0.002], ["In", 0.2653, 0.9752, 0.0124], ["Ga", 0.0137, 0.7328, 0.0041], ["In", 0.2197, 0.5364, 0.9983], ["Ga", 0.4861, 0.2192, 0.9853], ["In", 0.7281, 0.038, 0.006], ["Ga", 0.483, 0.76, 0.0011], ["In", 0.771, 0.4636, 0.9931], ["O", 0.9688, 0.1814, 0.6181], ["Y", 0.6119, 0.0931, 0.5687], ["Hf", 0.3574, 0.0298, 0.8216], ["O", 0.6642, 0.7905, 0.6518], ["Hf", 0.6984, 0.87, 0.7112], ["O", 0.0784, 0.6267, 0.7242], ["O", 0.3931, 0.6485, 0.7795], ["O", 0.92, 0.6109, 0.5531], ["Y", 0.8331, 0.7972, 0.826], ["O", 0.812, 0.2895, 0.8844], ["O", 0.4722, 0.9021, 0.8939], ["O", 0.7061, 0.7222, 0.5151], ["O", 0.5855, 0.4437, 0.8174], ["O", 0.5375, 0.6634, 0.8639], ["Y", 0.9086, 0.6498, 0.9166], ["Y", 0.7509, 0.5429, 0.5339], ["O", 0.5779, 0.9798, 0.6936], ["O", 0.8815, 0.3927, 0.593], ["Y", 0.1142, 0.1886, 0.676], ["O", 0.7402, 0.5941, 0.7097], ["O", 0.8001, 0.0498, 0.5766], ["O", 0.0245, 0.5023, 0.8878], ["Y", 0.5364, 0.2907, 0.5077], ["O", 0.0177, 0.0251, 0.8916], ["O", 0.2009, 0.2961, 0.7232], ["O", 0.3881, 0.3436, 0.6451], ["O", 0.8077, 0.034, 0.9483], ["O", 0.797, 0.0212, 0.6867], ["Hf", 0.8996, 0.9192, 0.9166], ["O", 0.107, 0.0001, 0.5958], ["Hf", 0.1077, 0.4613, 0.7223], ["O", 0.1231, 0.5365, 0.5917], ["O", 0.5764, 0.3939, 0.9062], ["O", 0.2402, 0.7514, 0.8953], ["O", 0.0562, 0.0018, 0.6855], ["O", 0.5423, 0.7059, 0.9505], ["Y", 0.9734, 0.3344, 0.9097], ["Y", 0.7904, 0.8726, 0.5512], ["Y", 0.9285, 0.9946, 0.6327], ["Y", 0.881, 0.3617, 0.6657], ["O", 0.8094, 0.1343, 0.7949], ["O", 0.7526, 0.9279, 0.7693], ["Y", 0.9006, 0.2904, 0.7654], ["O", 0.1995, 0.2672, 0.6159], ["Y", 0.2044, 0.9117, 0.6503], ["O", 0.0867, 0.6283, 0.9698], ["O", 0.9514, 0.2434, 0.5311], ["Y", 0.4102, 0.0296, 0.7182], ["O", 0.8711, 0.8177, 0.706], ["O", 0.2968, 0.1264, 0.5604], ["O", 0.0831, 0.2325, 0.9528], ["O", 0.9413, 0.8118, 0.9624], ["O", 0.2917, 0.0935, 0.7708], ["Hf", 0.2253, 0.4324, 0.6325], ["O", 0.8859, 0.6173, 0.6483], ["Y", 0.2772, 0.6949, 0.5851], ["Y", 0.661, 0.1584, 0.6855], ["O", 0.4028, 0.2323, 0.9376], ["O", 0.3453, 0.651, 0.5182], ["O", 0.3425, 0.3632, 0.7871], ["O", 0.1681, 0.3255, 0.5247], ["O", 0.7381, 0.3157, 0.7177], ["O", 0.8021, 0.015, 0.8635], ["Y", 0.477, 0.5432, 0.9179], ["Y", 0.202, 0.5716, 0.887], ["O", 0.3053, 0.183, 0.8513], ["O", 0.8816, 0.906, 0.4902], ["Y", 0.2813, 0.4741, 0.5196], ["Hf", 0.3677, 0.1851, 0.6133], ["O", 0.2277, 0.0019, 0.9505], ["O", 0.3663, 0.8485, 0.9809], ["O", 0.8188, 0.4255, 0.803], ["O", 0.4925, 0.1937, 0.7126], ["Y", 0.3862, 0.3426, 0.7175], ["O", 0.5506, 0.1053, 0.503], ["O", 0.1192, 0.5536, 0.4897], ["O", 0.1164, 0.0683, 0.4977], ["O", 0.2457, 0.9747, 0.8696], ["O", 0.2907, 0.0911, 0.6641], ["O", 0.8281, 0.6169, 0.8552], ["O", 0.7675, 0.8032, 0.9067], ["Y", 0.5074, 0.4573, 0.606], ["Y", 0.1414, 0.8244, 0.8372], ["Y", 0.7099, 0.1577, 0.9095], ["O", 0.6204, 0.1496, 0.972], ["Y", 0.9751, 0.5461, 0.8157], ["O", 0.3234, 0.8799, 0.5968], ["O", 0.4912, 0.276, 0.5731], ["Y", 0.4534, 0.2832, 0.8749], ["O", 0.0701, 0.4006, 0.7823], ["Y", 0.5113, 0.7576, 0.5285], ["O", 0.8859, 0.4437, 0.4894], ["Y", 0.4967, 0.8755, 0.6284], ["O", 0.4709, 0.7103, 0.5906], ["O", 0.0581, 0.2251, 0.8579], ["O", 0.4975, 0.0718, 0.6203], ["O", 0.3917, 0.3841, 0.4782], ["O", 0.7164, 0.2358, 0.6265], ["Hf", 0.6743, 0.0291, 0.8161], ["O", 0.2685, 0.5048, 0.6888], ["O", 0.3993, 0.8982, 0.5011], ["O", 0.0724, 0.3979, 0.6632], ["O", 0.1338, 0.7468, 0.6295], ["O", 0.309, 0.5257, 0.9438], ["Y", 0.4313, 0.6562, 0.7113], ["O", 0.8897, 0.6788, 0.7779], ["Y", 0.9293, 0.0073, 0.7389], ["O", 0.5769, 0.4951, 0.5088], ["O", 0.8906, 0.3427, 0.975], ["O", 0.6469, 0.8606, 0.8375], ["Hf", 0.9541, 0.0876, 0.8351], ["O", 0.3656, 0.477, 0.8641], ["Y", 0.1777, 0.1309, 0.9052], ["O", 0.6794, 0.5372, 0.5961], ["O", 0.929, 0.4635, 0.7219], ["Hf", 0.9912, 0.6793, 0.6048], ["O", 0.3359, 0.4995, 0.5866], ["Hf", 0.4308, 0.4971, 0.8036], ["O", 0.5383, 0.5686, 0.6616], ["O", 0.7762, 0.5289, 0.933], ["Y", 0.4905, 0.7947, 0.8017], ["O", 0.9831, 0.9349, 0.8056], ["O", 0.1321, 0.6441, 0.8287], ["Hf", 0.6008, 0.7899, 0.8968], ["Y", 0.2443, 0.9515, 0.5413], ["O", 0.0286, 0.1458, 0.7801], ["O", 0.4965, 0.4819, 0.7401], ["Y", 0.1876, 0.2492, 0.7953], ["O", 0.5098, 0.9993, 0.791], ["Hf", 0.8359, 0.2317, 0.5802], ["O", 0.1658, 0.784, 0.5368], ["O", 0.5705, 0.7691, 0.7391], ["Y", 0.0104, 0.4411, 0.5468], ["Y", 0.1055, 0.1693, 0.5653], ["Hf", 0.695, 0.6279, 0.6502], ["O", 0.587, 0.143, 0.8568], ["O", 0.9732, 0.7973, 0.8744], ["Y", 0.6829, 0.461, 0.7542], ["O", 0.7168, 0.2637, 0.5309], ["O", 0.6053, 0.9045, 0.5638], ["O", 0.9063, 0.8272, 0.5998], ["O", 0.3698, 0.8426, 0.6834], ["Y", 0.7254, 0.4549, 0.8658], ["Hf", 0.3178, 0.8829, 0.9185], ["O", 0.9459, 0.219, 0.7039], ["O", 0.3195, 0.8703, 0.8048], ["Hf", 0.9129, 0.6543, 0.7165]]}, "definitions": "The barrier for holes is the channel's valence edge less the insulator's, and that for electrons is the insulator's conduction edge less the channel's. By our own rule, the glass's valence edge passes over one filled level for every 20 anions, which in oxides usually puts it 0.2 to 0.7 eV under the highest, and with nitrogen can put it further. Its conduction edge passes over up to as many empty levels that are spread over fewer than ten atoms.", "run_times": ["r²SCAN and HSE06 on the channel's crystal in our DFT code (8 atoms): 279 s on 16 vCPUs (AMD EPYC).", "melt, quench and vibrations of the glass with PET-MAD, 6 runs (98 atoms): 1,055 to 2,148 s each on 4 vCPUs (AMD EPYC, Intel Xeon).", "r²SCAN relaxation of the glass in our DFT code, 6 runs (98 atoms): 150 to 453 s each on 16 vCPUs (AMD EPYC, Intel Xeon).", "levels of the glass in our DFT code, once with HSE06 and twice with dielectric-dependent PBE0, 6 runs (98 atoms): 297 to 705 s each on 16 vCPUs (AMD EPYC, Intel Xeon).", "melt and quench of the insulator on the channel with PET-MAD, 10 runs (235 atoms): 661 to 1,618 s each on 16 vCPUs (AMD EPYC, Intel Xeon).", "r²SCAN relaxation of the stack in our DFT code, 10 runs (235 atoms): 363 to 950 s each on 16 vCPUs (AMD EPYC, Intel Xeon)."]}